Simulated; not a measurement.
{"formula": "ZrMo2B4", "space_group": "Immm", "property": "relaxed structure and formation energy", "method": {"name": "r²SCAN", "program": "dft", "known_error": "On alloys and other crystals with few anions or none in our tests, it missed measured formation enthalpies by 0.05 eV per atom and volumes by 1.5% on average. Its competing phases and elements may have used any of our builds. Put on one zero, their energies agreed within 0.13 meV per atom in nine of ten, but about one magnetic run in fifty ended in another state."}, "notes": ["A learned potential took the relaxation's first steps, and DFT finished it. No distortion of lower symmetry was looked for, except any that an order of spins or orbitals brings, so the crystal may be unstable against one.", "The hull is built from a list of measured and predicted phases of these elements, in the same method. Most of those were relaxed by a learned potential and then loosely by DFT, which in a few left the potential's cell as it was.", "In our tests the cohesive energies of 22 transition metals missed by 0.4 eV per atom on average, and a compound carries its elements' errors in proportion.", "The states at the Fermi level are averaged over about 0.1 eV.", "A label such as B1 counts that element's sites, in the structure's order.", "The formation energy is relative to ω-Zr (lower in r²SCAN than its usual form), bcc Mo and α-rhombohedral B.", "Our list of phases has no other structure of this formula, so none was compared."], "structure": {"cell": {"a": 3.131, "b": 3.291, "c": 13.93}, "sites": [["Zr", "2a", 0, 0, 0], ["Mo", "4j", 0.5, 0, 0.1881], ["B", "4i", 0, 0, 0.4308], ["B", "4j", 0.5, 0, 0.3634]], "relaxed_in": "r²SCAN", "before_relaxation": {"source": "a calculated one from the Alexandria database", "space_group": "Immm", "cell": {"a": 3.143, "b": 3.309, "c": 13.977}, "sites": [["Zr", "2a", 0, 0, 0], ["Mo", "4j", 0.5, 0, 0.1878], ["B", "4i", 0, 0, 0.4308], ["B", "4j", 0.5, 0, 0.3633]]}}, "values": {"formation_energy_eV_per_atom": -0.68, "energy_above_hull_meV_per_atom": 76, "cohesive_energy_eV_per_atom": 6.64, "band_gap_eV": 0.0, "states_at_fermi_level_per_eV_per_atom": 0.35, "unenhanced_sommerfeld_coefficient_mJ_per_K2_per_mol_of_atoms": 0.82, "density_g_per_cm3": 7.55, "volume_Å3_per_atom": 10.25, "magnetic_order": "none", "dimensions_of_bonding": 3, "is_polar": false, "nearest_neighbours_Å": {"B–B": 1.83, "Mo–B": 2.33, "Zr–B": 2.47}, "neighbours": {"Zr": "12 B (8 at 2.47 and 4 at 2.52 Å), 4 Mo at 3.05 Å and 4 Zr (2 at 3.13 and 2 at 3.29 Å)", "Mo": "7 B (2 at 2.33, 4 at 2.38 and 1 at 2.44 Å), 8 Mo (4 at 2.85, 2 at 3.13 and 2 at 3.29 Å) and 2 Zr at 3.05 Å", "B1": "3 B (2 at 1.83 and 1 at 1.93 Å), 2 Mo at 2.33 Å and 4 Zr at 2.47 Å", "B2": "2 B at 1.83 Å (118° apart), 5 Mo (4 at 2.38 and 1 at 2.44 Å) and 2 Zr at 2.52 Å"}, "lowest_mixture_of_other_formulas": [{"formula": "MoB", "space_group": "I4_1/amd", "share_of_atoms": 0.571, "formation_energy_eV_per_atom": -0.525, "structure_is_from": "the Materials Project"}, {"formula": "ZrB2", "space_group": "P6/mmm", "share_of_atoms": 0.429, "formation_energy_eV_per_atom": -1.063, "structure_is_from": "the Materials Project"}], "energy_above_that_mixture_meV_per_atom": 76}, "notes_on_the_results": {"notes": ["No lower state came from starting with parallel spins."]}, "run_times": {"relaxation_and_ground_state": ["The learned potential PET-MAD, first guess at the structure, which DFT may not use (7 atoms): 15 s on 4 vCPUs (AMD EPYC).", "r²SCAN single point, 5 runs (7 atoms): from 6 s (144 k-points, spin-polarised) to 9 s (480 k-points, spin-polarised, light settings) on 4 vCPUs, summing to 40 s.", "r²SCAN relaxation (7 atoms, 512 k-points, 7 steps): 12 s on 4 vCPUs (Intel Xeon).", "r²SCAN relaxation (7 atoms, 1,296 k-points, 4 steps): 12 s on 16 vCPUs (AMD EPYC).", "r²SCAN single point with band energies (7 atoms, 640 k-points, bands at 512 k-points): 6 s on 16 vCPUs (AMD EPYC).", "Together these used 9.3 vCPU-minutes."]}}